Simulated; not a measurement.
{"formula": "LaGe2", "space_group": "I4_1/amd", "property": "electron–phonon coupling and superconductivity", "method": {"name": "An attempt at harmonic phonons and their coupling to the electrons by linear response in r²SCAN, without spin–orbit coupling, and then at the isotropic Eliashberg equations, with an assumed μ* of 0.13, the conventional value (arXiv:cond-mat/9604124), which we take at the phonons' root mean square energy", "program": "dft", "known_error": "In our tests, several metals that have been made had an imaginary phonon in PBEsol, and of the 48 that didn't, three had one in r²SCAN."}, "notes": ["The DFT code relaxed the crystal again in r²SCAN, where its volume is the same. Linear response gave its harmonic phonons and their coupling to the electrons, on a mesh that stands for a supercell 12 Å wide. The electrons' smearing of 0.4 eV, with which the phonons were calculated, can hide a weak charge-density wave. For the sums over the Fermi surface, the phonons and their coupling were interpolated onto a much denser mesh."], "caution": "Some of these results are doubtful; see the notes after them.", "structure": {"origin_choice": 2, "cell": {"a": 4.322, "c": 15.504}, "sites": [["La", "4a", 0, 0.75, 0.125], ["Ge", "8e", 0, 0.25, 0.2932]], "relaxed_in": "r²SCAN", "starting_structure": "a calculated one from the Materials Project"}, "values": {"electron_phonon_coupling_lambda": null, "superconducting_temperature_K": null}, "ground_state": {"method": "r²SCAN", "program": "dft", "energy_above_hull_meV_per_atom": 16, "magnetic_order": "none"}, "notes_on_the_results": {"notes": ["No value is given. In r²SCAN it has an imaginary harmonic phonon, of 3.0i meV at q = (0.2, 0, 1) in the reciprocal axes of the cell that is given. The crystal may distort, or be held by its atoms' own motion, or the functional may be wrong. A mode this small can also come from too few k-points. In that phonon, Ge has 84% of the atoms' mean square displacement and La 16%. That displacement is 56% in the plane of a and b and 44% along c. Of the mean square motion between Ge and its nearest neighbours (Ge), 3% is along the bonds and the rest across them. There were 2 runs, in which the phonons' mesh, the k-points and the Fermi surface's mesh stood for supercells of the following widths. At 12, 36 and 96 Å, some phonons came out imaginary between the calculated wavevectors, and λ was 0.76. At 15, 31 and 93 Å, a calculated phonon was imaginary, at 3.0i meV. The last run that gave numbers is the one at 12, 36 and 96 Å.", "The run's numbers follow all the same. They may be far off.", "Coupling: λ = 0.76, with 0.37 states per eV per atom at r²SCAN's Fermi level. The phonons that couple have a logarithmic mean of 9.3 meV and a root mean square of 12.9 meV, so λ⟨ω²⟩ = 127 meV². That product goes inversely as the mass of the atoms that move, so it weighs light atoms most, and compares the strength of scattering only between crystals of like masses. The highest phonon is 25.4 meV.", "Phonons under 10.0 meV give half of λ. By wavevector, the 38% of the zone that couples most strongly gives half. The three lowest of the 18 branches give 39%. By the atoms that move, La gives 0.22 and Ge gives 0.53.", "Transition: the isotropic Eliashberg equations give 3.2 K with an assumed repulsion of μ* = 0.13 at the phonons' root mean square energy, 4.2 K with 0.10 and 2.3 K with 0.16. McMillan's formula gives 3.6 K, and Allen and Dynes's 3.7 K.", "The anisotropic equations, which let the gap vary over the Fermi surface as it can in a clean crystal, and follow the density of states away from the Fermi level, give 3.2 K. At a quarter of that temperature, the middle 90% of the states at the Fermi level have gaps of 0.40 to 0.57 meV, a spread of 34% of their mean.", "The coupling makes the electrons 1 + λ = 1.76 times as heavy, and with that their heat capacity over the temperature is γ = 4.66 mJ/(mol K²) per formula unit. The bands alone give a plasma energy of E = 4.2 eV and a Fermi speed of v = 0.67 × 10⁶ m/s, in the mean over directions. Without defects, the London penetration depth is then ħc√(1 + λ)/E = 62 nm. Mitrović's fit gives a superconducting gap of Δ = 0.502 meV for the isotropic transition, and so a coherence length of ħv/(πΔ(1 + λ)) = 158 nm.", "With an eighth of the points on the mesh for the Fermi surface, λ comes out within 1%, and the transition within 0.1 K. The full mesh's density of states is within 3% of the converged one. These numbers are from the run at 12, 36 and 96 Å. The phonons were calculated directly at none of the wavevectors that would double the primitive cell, so an instability there could be missed. The usual correction of the interpolated phonons, from a finer mesh of k-points, couldn't be had, so they are interpolated plainly, which can put λ a fifth or more off."]}, "run_times": {"this_property": ["r²SCAN single point, 2 runs (6 atoms): 4 s (64 k-points) and 33 s (800 k-points) on 4 vCPUs.", "r²SCAN relaxation, 2 runs (6 atoms, 4 steps): 15 s (800 k-points) and 17 s (243 k-points) on 4 vCPUs (Intel Xeon).", "r²SCAN DFPT electron–phonon coupling with its ground state, Boltzmann resistivity and Eliashberg equations (6 atoms, 243 k-points, 9-point q-mesh, 4,608-point fine k- and q-mesh): 22 min on 16 vCPUs (AMD EPYC).", "r²SCAN DFPT electron–phonon coupling with its ground state, Boltzmann resistivity and Eliashberg equations, stopped early after an imaginary phonon (6 atoms, 200 k-points, 25-point q-mesh): 49 s on 60 vCPUs (AMD EPYC).", "Together these used 6.8 vCPU-hours."]}}